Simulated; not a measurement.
{"formula": "SrRh2Sb2", "space_group": "P4/nmm", "property": "plasma frequency and Fermi velocity", "method": {"name": "r²SCAN", "program": "The DFT code and BoltzTraP2 26.3.1", "known_error": "In our tests on 28 metals, its plasma frequencies missed the measured ones by 13% in the median and were mostly too high, most of all in the magnets Fe and FeSn, at 1.7 and 2.6 times the measured."}, "notes": ["BoltzTraP2 interpolated the bands from 795 irreducible k-points. The sums over the Fermi surface are at 300 K, without spin–orbit coupling. The plasma frequency is Drude's, unscreened. All electrons are taken to have one mean free path λ, which isn't calculated. Correlations that make electrons heavier are left out.", "These are the figures of the magnetic order that is given, and can change much with that order."], "caution": "The crystal's structure or ground state is in some doubt; see the notes after the results.", "structure": {"origin_choice": 2, "cell": {"a": 4.579, "c": 10.55}, "sites": [["Sr", "2c", 0.25, 0.25, 0.2489], ["Rh", "2a", 0.75, 0.25, 0], ["Rh", "2c", 0.25, 0.25, 0.6225], ["Sb", "2b", 0.75, 0.25, 0.5], ["Sb", "2c", 0.25, 0.25, 0.8724]], "relaxed_in": "r²SCAN", "starting_structure": "a calculated one, made by putting other elements into a structure from the Materials Project or the Crystallography Open Database and relaxing it with the learned potential PET-OMat"}, "values": {"plasma_frequency_eV": 3.87, "rms_fermi_velocity_1e5_m_per_s": 5.05, "resistivity_times_mean_free_path_1e-16_ohm_m2": 17.5, "lowest_plasma_frequency_eV": 2.26, "highest_plasma_frequency_eV": 4.47, "resistivity_times_mean_free_path_along_best_axis_1e-16_ohm_m2": 12.9, "resistivity_times_mean_free_path_along_worst_axis_1e-16_ohm_m2": 59.2}, "ground_state": {"method": "r²SCAN", "program": "dft", "energy_above_hull_meV_per_atom": 0, "magnetic_order": "antiferromagnetic", "kind_of_order_is_decided_in_this_method": false}, "notes_on_the_results": {"notes": ["The plasma frequency is 4.47 eV in the ab plane and 2.26 along c, with a root mean square of 3.87. On their own k-mesh, these sums have 0.50 states per eV and atom at the Fermi level.", "The resistivity times λ is 12.9 × 10⁻¹⁶ Ω m² in the ab plane and 59.2 along c, with a harmonic mean of 17.5.", "The remaining notes are on the crystal's structure and ground state.", "The magnetic order is undecided, since the lowest states are too close to rank with confidence. DFT often gives a metal weak moments that the real one lacks, so this one's may not be real.", "The ground state leaves out spin–orbit coupling, which is strong on Rh, and can change or remove the moments, and with them the order and any gap."]}, "run_times": {"this_property": ["r²SCAN single point with band energies, 11 runs (20 atoms, 256 k-points, spin-polarised): from 47 s (bands at 30 k-points) to 3.5 min (bands at 320 k-points) on 16 vCPUs (AMD EPYC), summing to 22 min.", "BoltzTraP2, band interpolation and Boltzmann transport, 5 runs (20 atoms, 28 bands): from 6 s (128 irreducible k-points) to 16 s (795 irreducible k-points) on 4 vCPUs (AMD EPYC), summing to 45 s.", "Together these used 5.9 vCPU-hours."]}}